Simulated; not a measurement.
{"formula": "MgAg5Zn4", "space_group": "P4/mmm", "property": "Bader charges", "method": {"name": "r²SCAN, with Bader's analysis of the density", "program": "our DFT code", "known_error": "In our tests on over 100 crystals, our DFT code's and VASP's mean charges of an element differed by 0.01 e in the median, and by about 0.3 e at most, in perchlorates, where our DFT code's match a calculation with all the electrons."}, "notes": ["Sites are numbered by element in the order of the structure's list, and are given only where an element's atoms differ by 0.05 e or more.", "A Bader charge is not an oxidation state: in a salt it's usually smaller, and in an alloy it also counts how the atoms share the space.", "Our own script averages the atoms' charges, and gives any maximum of the density on a bond between two like atoms of a non-metal or metalloid to those atoms.", "Electrons between the atoms, as in an electride, count as an atom's unless the density has a maximum there."], "structure": {"cell": {"a": 3.143, "c": 16.189}, "sites": [["Mg", "1a", 0, 0, 0], ["Ag", "1d", 0.5, 0.5, 0.5], ["Ag", "2h", 0.5, 0.5, 0.1121], ["Ag", "2h", 0.5, 0.5, 0.3054], ["Zn", "2g", 0, 0, 0.2082], ["Zn", "2g", 0, 0, 0.4024]], "relaxed_in": "r²SCAN", "starting_structure": "a calculated one from the Materials Project"}, "values": {"mean_charges_e": {"Mg": 1.56, "Ag": -0.55, "Zn": 0.3}, "charges_of_unlike_sites_e": {"Ag1": -0.3, "Ag2": -0.91, "Ag3": -0.31}, "mean_basin_volumes_Å3": {"Mg": 6.2, "Ag": 20.1, "Zn": 13.3}}, "ground_state": {"method": "r²SCAN", "program": "our DFT code", "energy_above_hull_meV_per_atom": 16, "magnetic_order": "none"}, "run_times": {"this_property": ["Our DFT code, r²SCAN single point with Bader charges (10 atoms, 576 k-points): 32 s on 4 vCPUs (AMD EPYC)."]}}